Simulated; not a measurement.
{"formula": "Ti4V2O9", "space_group": "Cc", "property": "lattice thermal conductivity", "of": {"temperature_K": 300}, "method": {"name": "the phonons' Boltzmann equation with three-phonon, four-phonon and isotope scattering but none by spins, and wave-like tunnelling between branches, on forces from r²SCAN+U", "program": "The DFT code, phono3py 4.13 and FourPhonon 1.3, with our own scripts for the force constants", "known_error": "Our test against measurement left out runs that failed such a check."}, "notes": ["The crystal is taken as perfectly ordered, and any mixing of its elements on one kind of site, as in a solid solution, would usually lower the conductivity, and greatly if their masses differ widely.", "The forces are those of the antiferromagnetic state that was calculated, at 0 K. Heat that the spins carry is left out, and so is their scattering of phonons. That scattering would lower the lattice's part, above all where the spins are disordered. In our test at 300 K, MnF₂, MnO and MnTe, and NiO and Fe₂O₃ with a U, came out at 0.7 to 1.4 times their measured conductivities, but Cr₂O₃ at 3.4 times.", "An element's sites are numbered in the order in which the structure lists them.", "Wavevectors q are in the reciprocal axes of the conventional cell.", "The remaining notes are on the crystal's structure and ground state.", "In our tests on oxides, the gap in r²SCAN with a U missed measured ones by 0.5 eV on average, and was about as often too wide as too narrow.", "r²SCAN+U can choose the wrong magnetic order, or give one to a crystal that really has none.", "With a U, an order of the d orbitals can distort a crystal far more than it really does."], "caution": "Some of these results are doubtful; see the notes after them.", "structure": {"cell": {"a": 8.812, "b": 5.121, "c": 14.045, "beta": 90.64}, "sites": [["Ti", "4a", 0, 0.0002, 0], ["Ti", "4a", 0.0005, 0.0136, 0.295], ["Ti", "4a", 0.3325, 0.0097, 0.134], ["Ti", "4a", 0.3393, 0.0008, 0.8361], ["V", "4a", 0.1687, 0.4951, 0.4676], ["V", "4a", 0.171, 0.4874, 0.661], ["O", "4a", 0.0123, 0.3241, 0.5641], ["O", "4a", 0.1495, 0.1365, 0.398], ["O", "4a", 0.1665, 0.1844, 0.0653], ["O", "4a", 0.1782, 0.1336, 0.737], ["O", "4a", 0.334, 0.3411, 0.5632], ["O", "4a", 0.3437, 0.3186, 0.2356], ["O", "4a", 0.3567, 0.3516, 0.8992], ["O", "4a", 0.4841, 0.1583, 0.7313], ["O", "4a", 0.4973, 0.1987, 0.3964]], "relaxed_in": "r²SCAN+U (U = 1.4 eV on Ti and 1 eV on V)", "starting_structure": "a calculated one from the Alexandria database"}, "values": {"conductivity_W_per_m_K": null}, "ground_state": {"method": "r²SCAN+U", "program": "dft", "energy_above_hull_meV_per_atom": 9, "magnetic_order": "antiferromagnetic"}, "notes_on_the_results": {"notes": ["Those differ slightly, which adds to the error of any difference between the runs, and can by itself fail a check.", "The conductivity isn't settled, since the fitted force constants miss the cubic forces by 37.2%, where the limit is 25%. That is a failure of the fit, which in a magnet or a metal can come of the electrons changing their state as the atoms move.", "The solution itself came to 9.01 W/(m K), as a mean over directions. That and the figures below may be far off, and count as no values. The force constants were fitted to the forces in 66 randomly displaced supercells, with Born charges found by perturbation theory with PBEsol+U, on the crystal as relaxed in that, with a U of 4 eV on Ti and 2.4 eV on V.", "By direction, the solution came to 9.31 W/(m K) along a, 9.77 along b and 7.95 along c.", "The heat capacity is 3.00 MJ/(m³ K). In displacements as large as classical thermal motion's, the cubic forces are 18% of the harmonic ones. The strongest bonds set that figure, which says little of a loosely held atom. Over all the modes, most of which carry little heat, the phonons' widths are on average 1.5% of their frequencies. Four-phonon collisions make 3% of the scattering of those that carry the heat.", "Half of the heat is carried by phonons below 83 cm⁻¹, and nine tenths below 182, in a spectrum that reaches 668. Half is carried by free paths of over 48 nm, in modes that hold 0.62% of the heat capacity. Half is carried by phonons that are faster than 3.9 km/s, and half by those that live longer than 9.8 ps. These medians follow whichever modes still carry the heat, so more scattering can raise them.", "By frequency, 19% of the heat is carried below 50 cm⁻¹, and from there, in steps of 25 cm⁻¹, the shares are 21, 26, 11, 8, 4, 3, 2 and 3%, with 4% above 250. By branch, counted from the lowest at each wavevector, the first 6 carry 26, 17, 21, 6, 10 and 2%, and the other 84 together 18%.", "These are the 8 modes with the largest shares of the heat on this mesh of 210 wavevectors, each with its number of equivalent wavevectors, its frequency, speed and lifetime, and their joint share: branch 3 at q = (1/5, 0, 0), ×2, 60 cm⁻¹, 7.8 km/s, 28 ps, 4.1%; branch 3 at q = (0, 1/7, 0), ×2, 75 cm⁻¹, 7.9 km/s, 20 ps, 4.0%; branch 3 at q = (0, 0, 1/3), ×2, 61 cm⁻¹, 6.7 km/s, 30 ps, 3.7%; branch 1 at q = (0, 1/7, 0), ×2, 36 cm⁻¹, 3.8 km/s, 65 ps, 3.0%; branch 3 at q = (1/5, 1/7, 0), ×4, 94 cm⁻¹, 7.1 km/s, 10 ps, 2.6%; branch 1 at q = (1/5, 0, 0), ×2, 31 cm⁻¹, 4.0 km/s, 65 ps, 2.6%; branch 5 at q = (0, 1/7, 1/3), ×4, 98 cm⁻¹, 7.5 km/s, 8.5 ps, 2.4%; branch 1 at q = (0, 1/7, 1/3), ×4, 47 cm⁻¹, 3.9 km/s, 29 ps, 2.2%. The modes nearest Γ also stand for the longer waves that the mesh misses, so their shares, and those of the lowest frequencies, depend on the mesh.", "It would be 3% higher without four-phonon scattering, the same with one isotope of each element, and the same by relaxation times. Tunnelling between modes gives 8% of it, or 0.72 W/(m K), which is left out of the shares of the heat above. Our own correction for the longest sound waves, which phono3py's mesh samples poorly, gives 17% of the conductivity. In grains of 100 nm, whose walls scatter every phonon, it is 5.88 W/(m K), or 65% as much. That includes 0.73 W/(m K) of tunnelling, which was calculated again with the walls' scattering added to the modes' widths. Of the heat in those grains, tunnelling aside, half is carried below 99 cm⁻¹ and nine tenths below 225, and the lowest three branches carry 53%. With tunnelling, the conductivity within such a grain is 6.14 W/(m K) along a, 6.31 along b and 5.17 along c. Tunnelling isn't calculated again for the mean values without four-phonon scattering and with one isotope of each element, but is held at 0.72 W/(m K).", "By the fitted force constants, the lowest optical mode at Γ is 94 cm⁻¹, moving the atoms mostly along b, with 50% of its kinetic energy on Ti (23% on Ti1 and 21% on Ti3), 26% on O and 24% on V (13% on V2 and 10% on V1); and the lowest mode of the waves that double the cell, at q = (0, 0, 1/2), is 50 cm⁻¹, moving the atoms mostly along b, with 45% of its kinetic energy on Ti (13% on Ti1 and 12% on Ti3), 32% on O and 23% on V (12% on V1 and 11% on V2). A mode can be low because its atoms are heavy, so these shares needn't show which atom is held most loosely.", "A separate calculation of its harmonic spectrum, by frozen waves, found no imaginary mode at its own wavevectors.", "The remaining notes are on the crystal's structure and ground state.", "The crystal's relaxation began in space group P-3c1 with 30 atoms in the primitive cell, and didn't keep that symmetry."]}, "run_times": {"this_property": ["Drawing of randomly displaced supercells: 10 s on 4 vCPUs (AMD EPYC).", "r²SCAN+U single point, 70 runs (spin-polarised): from 3.6 min (240 atoms, 2 k-points) to 56 min (300 atoms, 4 k-points) on 16 vCPUs, summing to 16 h.", "r²SCAN+U single point, 2 runs (spin-polarised): 17 min (300 atoms, 2×2×2 k-mesh) and 20 min (240 atoms, 4 k-points) on 32 vCPUs (AMD EPYC).", "r²SCAN+U single point, with its SCF unconverged (300 atoms, 2 k-points, spin-polarised): 28 min on 32 vCPUs (AMD EPYC).", "r²SCAN+U single point, 2 runs (spin-polarised): 35 min (240 atoms, 4 k-points) and 5.8 h (300 atoms, 2 k-points) on 32 vCPUs.", "PBEsol+U single point, 3 runs (60 atoms, spin-polarised): from 33 s (16 k-points) to 83 s (60 k-points) on 16 vCPUs (AMD EPYC), summing to 2.7 min.", "PBEsol+U search for the lowest filling of the orbitals (60 atoms, 6 k-points, spin-polarised, light settings): 2.8 min on 16 vCPUs (AMD EPYC).", "PBEsol+U relaxation (60 atoms, 16 k-points, spin-polarised, 9 steps): 90 s on 16 vCPUs (AMD EPYC).", "PBEsol+U single point with band energies, 2 runs (60 atoms, 60 k-points, spin-polarised): 87 s (bands at 10 k-points) and 2.9 min (bands at 56 k-points) on 16 vCPUs (AMD EPYC).", "PBEsol+U DFPT permittivity and Born charges with their ground state (60 atoms, 36 k-points, 144-point k-mesh for the field's response in a reduced basis, spin-polarised): 37 min on 32 vCPUs (Intel Xeon).", "phono3py and FourPhonon, phonon Boltzmann transport with three-phonon scattering and randomly sampled four-phonon processes, after a fit of force constants to given forces (30 atoms, 210 three-phonon q-points): 24 min on 32 vCPUs (AMD EPYC).", "Together these used 525 vCPU-hours."]}}